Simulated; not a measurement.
{"formula": "CdZn4S5", "space_group": "P3m1", "property": "point defect", "of": {"defect": "S vacancy", "site": ["S", "1b", "1/3", "2/3", 0.7728]}, "method": {"name": "r²SCAN supercell at one k-point, searched from several starting structures in PBEsol, corrected for its size, and set against HSE06's band edges", "program": "VASP 6.6.1, with our DFT code for the band edges and the permittivity, and pydefect 0.10.1 for the correction", "known_error": "Seven anion vacancies' levels were 0.6 eV from measured ones on average; formation energies were 0.5 eV off for Schottky and Frenkel pairs, nearly all in halides, and a like calculation of neutral oxygen vacancies was 0.8 eV off."}, "notes": ["The remaining notes are on the crystal's structure and ground state.", "The gap in r²SCAN is typically 20 to 30% too narrow, by our tests."], "caution": "Some of these results are doubtful; see the notes after them.", "values": {"host_band_gap_eV": 2.56, "stable_charges": [2, 0], "further_charges_may_be_stable": true, "transition_levels": [{"charges": "+2/0", "above_valence_band_eV": 1.44, "below_conduction_band_eV": 1.12}], "formation_energy_with_fermi_level_at_valence_band_top_eV": {"+2": -0.42, "0": 2.46}, "formation_energy_with_fermi_level_in_mid_gap_eV": 2.14, "growth_for_these_energies": {"favours_the_defect": "most", "chemical_potentials_from_elements_at_0_K_eV": {"S": -1.62}, "in_equilibrium_with": ["the phases into which the crystal would decompose, in its place", "elemental Cd", "solid CdS from the Materials Project"]}, "opposite_growth": {"chemical_potentials_from_elements_at_0_K_eV": {"S": 0.0}, "in_equilibrium_with": ["the phases into which the crystal would decompose, in its place", "elemental S"], "adds_to_formation_energy_eV": 1.62}}, "structure": {"cell": {"a": 3.864, "c": 31.972}, "sites": [["Cd", "1a", 0, 0, 0], ["Cd", "1a", 0, 0, 0.2094], ["Zn", "1a", 0, 0, 0.4092], ["Zn", "1a", 0, 0, 0.6029], ["Zn", "1a", 0, 0, 0.7966], ["Zn", "1b", "1/3", "2/3", 0.1027], ["Zn", "1b", "1/3", "2/3", 0.3123], ["Zn", "1b", "1/3", "2/3", 0.506], ["Zn", "1b", "1/3", "2/3", 0.6998], ["Zn", "1b", "1/3", "2/3", 0.8932], ["S", "1a", 0, 0, 0.0791], ["S", "1a", 0, 0, 0.2885], ["S", "1a", 0, 0, 0.4822], ["S", "1a", 0, 0, 0.676], ["S", "1a", 0, 0, 0.8697], ["S", "1b", "1/3", "2/3", 0.1754], ["S", "1b", "1/3", "2/3", 0.3854], ["S", "1b", "1/3", "2/3", 0.5791], ["S", "1b", "1/3", "2/3", 0.7728], ["S", "1b", "1/3", "2/3", 0.9659]], "relaxed_in": "r²SCAN", "starting_structure": "a calculated one from the Materials Project"}, "ground_state": {"method": "r²SCAN", "program": "our DFT code", "energy_above_hull_meV_per_atom": 23, "magnetic_order": "none"}, "notes_on_the_results": {"notes": ["Charges from +2 to 0 were calculated, in a supercell of 180 atoms whose images lie 11.6 Å apart. There, at one mean-value k-point, away from Γ, VASP relaxed nine defect structures with PBEsol, and then, with r²SCAN, the best at each charge that the defect held. A relaxation stops, often at its first step in the second functional, once it is predicted to gain under 4 meV more in the first or 8 meV in the second, and that gain is counted. One that runs out of steps may have up to 50 meV left. The size correction (after Kumagai and Oba) uses a static permittivity of 8.5 to 8.8 by axis. Of three sites it is on the one that is lowest at a charge of +2, by 0.30 and 0.49 eV in PBEsol. Its other charges were started only there, and on another site its levels may differ. Of the ten sites that S has, only three were calculated.", "Aligned by the mean electrostatic potential, HSE06's valence-band top lies 0.41 eV below r²SCAN's, and its conduction-band bottom 0.21 eV above r²SCAN's, whose gap is 1.95 eV with the supercell's settings. Unless it is said below, a deep level stays put while those edges move, so its depth changes by that edge's shift.", "The level (+2/0) takes more than one electron at once (negative U), and there the charge +1 lies 0.35 eV higher with its electron self-trapped (and its self-interaction taken out).", "At a charge of +2, its 4 nearest Zn (at first 2.35 Å away) move about 0.65 Å outwards. At a charge of 0, its 4 nearest Zn (at first 2.35 Å away) move by up to 0.4 Å outwards and 0.6 Å inwards.", "These energies put the crystal 23 meV per atom above its competing phases of other formulas, which is within the functional's error, so it is taken as level with them, which narrows the chemical potentials' range or fixes them.", "The following capture's numbers are only for information, and aren't settled, since one of its two states is never stable. At a charge of +1 the defect can capture a hole from the valence-band top, which frees 1.79 eV. The atoms then move, by 6.9 amu^½ Å in mass-weighted distance, and give 0.98 eV to phonons, so the emission peaks at 0.81 eV. Of that relaxation, 0.06 eV is the correction for the cell's size, mostly for the ions' polarisation beyond it. The motion and its forces are only those within the cell. By the forces that set off that motion, the phonons' mean energy is 20 meV, and so the Huang–Rhys factor is 49. That makes the band 0.33 eV wide at half its height in the cold, and 0.54 eV at 300 K. The two states' parabolas cross 0.17 eV up, which is the classical barrier to capture without light. Any error in HSE06's gap passes into these energies. This capture is at the level (+2/+1), 1.79 eV above the valence-band top and 0.77 eV below the conduction-band bottom. That isn't among the levels above, since the state at a charge of +1 misses being stable by 0.35 eV where it comes nearest. In that state the electron traps itself. 23% of its orbital is on one Zn, with 17% in all on two more Zn and 7% on one S nearby. The first Zn's 3 bonds to S, of 2.26 Å, lengthen by 0.07 Å. The Zn moves 0.53 Å relative to those neighbours. Of the atoms that hold it, two Zn close from 4.84 to 4.09 Å.", "No run was made at a negative charge, since the search stops where PBEsol shows no level of the defect's own for more electrons, so such a state isn't ruled out.", "A separate search, for the crystal's doping limits, found this defect lower, with a formation energy at the valence-band top of 2.54 eV at a charge of −1 and 5.08 eV at −2, though perhaps on another site. So a stable charge or a level may be missing or wrong here.", "With the Fermi level at the valence-band top, the formation energy is 1.37 eV at a charge of +1. By these runs that charge is never stable.", "With the Fermi level less than 0.21 eV above the valence-band top its energy is below zero, so it would form until it had pushed the Fermi level back.", "HSE06 often makes so wide a gap too narrow, by a few tenths of an eV or, in the widest, by over 2 eV, so levels may lie further from one edge or both than is given, and one just inside the true gap may be missed. The edges' error also passes into the formation energies of charged states, and of those with a shallow or localised carrier."]}, "run_times": {"this_property": ["Our DFT code, r²SCAN single point (20 atoms, 36 k-points): 11 s on 4 vCPUs (Intel Xeon 6975P-C).", "Our DFT code, HSE06 single point (20 atoms, 36 k-points): 73 s on 16 vCPUs (AMD EPYC).", "Our DFT code, r²SCAN single point with band energies (20 atoms, 64 k-points, bands at 4 k-points): 19 s on 4 vCPUs (AMD EPYC).", "Our DFT code, r²SCAN DFPT Γ-point phonons, permittivity and Born charges with their ground state (20 atoms, 49 k-points, further k-points of its own for the field's response): 2.2 min on 16 vCPUs (AMD EPYC).", "pydefect, finite-size charge corrections, 13 runs: 2 to 12 s each on 4 vCPUs, summing to 51 s.", "Its runs, timed or not, include those on the perfect crystal, and any on an element, but not those behind its hull of competing phases."]}}